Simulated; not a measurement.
{"formula": "NaAgHfF6", "space_group": "P-31c", "property": "electric field gradients and quadrupole couplings", "method": {"name": "r²SCAN", "program": "dft", "known_error": "In our tests on 74 crystals, 83 quadrupole couplings of various elements lay typically 10% from the measured ones, and within 25% four times in five, though small ones can be far off."}, "notes": ["The gradients are for atoms at rest. Vzz is the tensor's principal value of largest size. A coupling is the size of eQVzz/h, for the isotope's tabulated quadrupole moment Q (Stone, IAEA, INDC(NDS)-0833, 2021).", "Spin–orbit coupling is left out, which can move the gradients at and beside Hf. In our tests it moved some heavy elements' by next to nothing, and Bi's in Bi₂Se₃ by over half.", "The remaining notes are on the crystal's structure and ground state.", "r²SCAN puts Cu's and Ag's filled d levels too high, so such a compound's gap is typically 1 to 2 eV too narrow, and can close."], "values": {"sites": {"Na": {"Vzz_1e21_V_per_m2": 0.46, "asymmetry": 0.0, "Vzz_axis": "along c", "isotope": "23Na", "quadrupole_coupling_size_MHz": 1.16, "highest_NQR_line_MHz": 0.579}, "Ag": {"Vzz_1e21_V_per_m2": 2.55, "asymmetry": 0.0}, "Hf": {"Vzz_1e21_V_per_m2": 11.5, "asymmetry": 0.0, "isotope": "177Hf", "quadrupole_coupling_size_MHz": 933, "highest_NQR_line_MHz": 200}, "F": {"Vzz_1e21_V_per_m2": 3.58, "asymmetry": 0.58}}}, "structure": {"cell": {"a": 5.786, "c": 9.556}, "sites": [["Na", "2c", "1/3", "2/3", 0.25], ["Ag", "2b", 0, 0, 0], ["Hf", "2d", "2/3", "1/3", 0.25], ["F", "12i", 0.037, 0.3827, 0.6353]], "relaxed_in": "r²SCAN", "starting_structure": "a calculated one from the Alexandria database"}, "ground_state": {"method": "r²SCAN", "program": "dft", "energy_above_hull_meV_per_atom": 53, "magnetic_order": "none"}, "run_times": {"this_property": ["r²SCAN single point with electric field gradients (18 atoms, 196 k-points): 24 s on 4 vCPUs (Intel Xeon)."]}}